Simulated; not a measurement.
{"formula": "BaCu2P2S6", "space_group": "P-1", "property": "large polarons", "method": {"name": "r²SCAN, by Fröhlich's model and Feynman's solution of it, from the band masses, the Born charges and the vibrations at Γ", "program": "dft", "known_error": "In our tests on six simple semiconductors and halides, the electrons' coupling lay within 20% of the value that follows from measurements in five (listed by Devreese, arXiv:cond-mat/0004497) and was half of it in CuCl (whose measured phonon we took from memory), and holes, edges of d or f bands and compounds of Pb, Bi or Po weren't tested."}, "notes": ["Masses are in electron masses, at the polar phonons' energy from each band edge, and α is the Fröhlich coupling. The model leaves out short-range forces, which can trap a carrier whatever its α.", "Here k is in the reciprocal vectors of the cell that is given.", "The remaining notes are on the crystal's structure and ground state.", "r²SCAN puts Cu's and Ag's filled d levels too high, so such a compound's gap is typically 0.6 to 1.1 eV too narrow, and can close."], "caution": "Some of these results are doubtful; see the notes after them.", "values": {"electron_frohlich_coupling": null, "electron_polaron_binding_meV": null, "electron_polaron_mass_m_e": null, "hole_frohlich_coupling": null, "hole_polaron_binding_meV": null, "hole_polaron_mass_m_e": null, "mean_longitudinal_polar_phonon_meV": null}, "structure": {"cell": {"a": 6.139, "b": 6.161, "c": 8.112, "alpha": 70.87, "beta": 80.43, "gamma": 62.43}, "sites": [["Ba", "1a", 0, 0, 0], ["Cu", "2i", 0.2182, 0.0914, 0.3797], ["P", "2i", 0.4997, 0.5032, 0.3581], ["S", "2i", 0.195, 0.8228, 0.6596], ["S", "2i", 0.1921, 0.4873, 0.3172], ["S", "2i", 0.4969, 0.8434, 0.2115]], "relaxed_in": "r²SCAN", "starting_structure": "a calculated one from the Alexandria database"}, "ground_state": {"method": "r²SCAN", "program": "dft", "energy_above_hull_meV_per_atom": 77, "magnetic_order": "none"}, "notes_on_the_results": {"notes": ["A polar vibration is so soft that the coupling depends on small errors in the forces. The lowest polar one lies at 30 cm⁻¹, and its kinetic energy is 67% Ba, 16% S and 12% Cu. Adding (2.5 meV)² to the square of each vibration's energy changes the coupling by more than our limit of 8%.", "ε∞ is 5.61 and ε₀ is 11.3, and 1/ε∞ − 1/ε₀, as a mean over directions, is 0.0884. The longitudinal polar modes that screen most lie between 5 and 72 meV. One mean stands for them only roughly. Of all this, only ε∞ counts as a value.", "Electrons, at a point near k = (0.29, −0.29, 0.13): the conductivity mass is 0.81, and α uses ⟨√m⟩² = 0.84. Summed over the polar modes, α is 2.66, and with a mean phonon of 16 meV the length √(ħ/2mω) is 17.1 Å. The polaron is bound by 42.9 meV, and its mass is 1.4. None of these numbers for the electrons counts as a value, since they rest on that soft vibration, and since in r²SCAN another valley at the zone-boundary point k = (0, 0, 0.5), or a flat stretch of the band, lies within 0.05 eV of their edge, and the model leaves that out.", "Holes, at the zone-boundary point k = (0.5, 0, 0): the conductivity mass is 1.4, and α uses ⟨√m⟩² = 1.5. Summed over the polar modes, α is 3.65, and with a mean phonon of 15 meV the length √(ħ/2mω) is 12.8 Å. The polaron is bound by 58.7 meV, and its mass is 3.4. By direction and band, the masses run from about 0.77 to 3.2 or more, so one mass stands for them only roughly. None of these numbers for the holes counts as a value, since they rest on that soft vibration, and since in r²SCAN another valley at the zone-boundary point k = (0, 0.5, 0), or a flat stretch of the band, lies within 0.05 eV of their edge, and the model leaves that out."]}, "run_times": {"this_property": ["r²SCAN DFPT Γ-point phonons, permittivity and Born charges with their ground state (11 atoms, 75 k-points, further k-points of its own for the field's response): 96 s on 16 vCPUs (Intel Xeon).", "r²SCAN DFPT Γ-point phonons with their ground state (11 atoms, 245 k-points): 93 s on 16 vCPUs (Intel Xeon).", "r²SCAN single point with band energies, 2 runs (11 atoms, 40 k-points): 15 s (bands at 189 k-points) and 23 s (bands at 393 k-points) on 16 vCPUs (Intel Xeon).", "r²SCAN single point with band energies, 6 runs (11 atoms, 40 k-points): from 11 s (bands at 1 k-point) to 26 s (bands at 22 k-points) on 4 vCPUs (Intel Xeon), summing to 2.0 min.", "Together these used 68 vCPU-minutes."]}}